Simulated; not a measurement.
{"fragment": "CH3CH2O", "formula": "C2H5O", "covered_by": "CH2CHCHCH2*, 2 in the cell, or 2.0 a nm²", "face": "Ru(0001)", "about": "Part of a network of reactions for the thermal atomic layer deposition of Ru on itself. The slab was cut from the crystal at rev-vdW-DF2's lattice (a = 2.711, c = 4.276 Å), and is 6.4 Å thick, with its lowest 50% of atoms held. In rev-vdW-DF2's tests of this slab with Cl, CO and an adatom, a finer k-mesh than the energies' moved an energy of adsorption by up to 0.01 eV (0.5%), a wider cell (where the site was the same) by 0.01 eV (0.6%), and more held layers by 0.07 eV (3.3%), where the percentages are of those energies' mean size.", "method": "Plane-wave PAW DFT in our DFT code. rev-vdW-DF2 made the structures and vibrations, from starts that learned potentials proposed, and r²SCAN+rVV10, optB88-vdW and RPBE are single points on those structures. optB88-vdW is close kin to rev-vdW-DF2, so their agreement shows little. RPBE has no dispersion, so it binds large fragments too weakly, to the slab and to each other. A star marks what is adsorbed. Energies are electronic, with no zero-point energy unless they say so. PET-MAD ran with D3 dispersion. The slab is Ru64, with its lowest 32 atoms held, in a cell of 1.02 nm² by 25 Å, with a dipole correction. Its k-mesh is 2×2 shifted for structures and 3×3 shifted for energies, which are extrapolated from a Gaussian smearing of 0.2 eV. Each energy had a search for lower electronic states. rev-vdW-DF2's also tested for a magnet, and the other methods have spin only where it found one. In a bond or a structure the slab's atoms are marked (s) and the layer's (l), and z is from the slab's highest atom under the layer alone. Atoms count as bonded within 1.22 times the sum of their covalent radii plus 0.1 Å, and hollows of different stacking aren't told apart. Wavenumbers are with the slab held still, so by the reduced mass the stretch of a bond to one of its atoms is too low, by up to about half where that atom is much the lighter. The layer is held still too, so the stretch of a heavy atom's bond to one of its light atoms can be several times too low. The layer's copies are spectators, and whatever the equation names is added to them. Every structure has that same count, which stay whole on the slab but are arranged anew, and its energy is taken against the layer alone, as its own search arranged it, which needn't be the lowest way. What is added can squeeze the spectators into the rest of a small cell, which can cost more than on a wide face at this coverage. Only a metal atom that is added, bare or in a complex, may bond to spectators, and not if one of its ligands is their like. Any other bond to one counts as another species, and so as another step. Whether such a layer would form, or last at a process's temperature, isn't tested here.", "the_layer_alone_in_rev-vdW-DF2": {"copies_by_their_bonds": {"C to 1 Ru (×2); C to 2 Ru; C to 3 Ru": 2}}, "known_errors": ["Against 9 binding energies of H, O and small molecules on Ru, Rh and Ir, derived from measurements, the mean absolute error was 0.33 eV (29% of the mean size) in rev-vdW-DF2, 0.49 (43%) in r²SCAN+rVV10, 0.33 (29%) in optB88-vdW and 0.29 (25%) in RPBE. In rev-vdW-DF2, all of them were too strong. RPBE's error is mostly that of NH₃ and two alkanes, which it binds too weakly or not at all. In rev-vdW-DF2, 7 differences between them of over 0.2 eV (0.61 on average) were 25% off, and 100% had the right sign. So rev-vdW-DF2 missed our pass mark (0.2 eV and 25%, with differences under 50% off and 85% right in sign). Trends between faces are barely tested. No measured case had a halogen, a precursor or a large ligand, or was on Mo or a compound.", "That check is of clean faces. Among spectators only two values were checked, water's binding among O on Ru and CO's barrier to burning among O on Rh (with 0.44 of a layer, against the measured 0.5), and the mean absolute error was 0.18 eV (20% of the mean size) in rev-vdW-DF2, 0.33 (37%) in r²SCAN+rVV10, 0.18 (21%) in optB88-vdW and 0.27 (30%) in RPBE. These are too few for a pass.", "A lower arrangement may exist. A fragment that is no step's reactant has seldom had such a start.", "Of 161 random states and tops on covered faces, a search twice as long from another seed found one lower by over 0.1 eV for 29 (18%), by 1.12 eV at most, and only a higher one for 25. It found one for 1 of the 2 that had none.", "In 14 random cases with no spin in the narrower cells, VASP's r²SCAN+rVV10 gave the saddles' heights over their two ends within 0.008 eV of this program's on average (1.0% of their mean size), and 0.04 eV at worst."], "search": "The learned potential PET-MAD relaxed 72 starts, and then 32 changes to the lowest. Some were set aside, as a spectator broke up (16 starts); it broke up (1 start); it bonded to a spectator (1 start). Another learned potential relaxed the lowest again. DFT relaxed 5 of the proposed structures.", "reaction": "2 CH4(g) + H2O(g) → CH3CH2O* + 2.5 H2(g)", "its_energy_eV": {"covered": {"rev-vdW-DF2": 0.88, "r²SCAN+rVV10": 0.96, "optB88-vdW": 0.73, "RPBE": 2.09, "range": "1.36 eV, 117% of their mean size (0.23 eV without RPBE)", "signs": "agree"}, "clean": {"rev-vdW-DF2": 0.7, "r²SCAN+rVV10": 0.72, "optB88-vdW": 0.62, "RPBE": 1.83}}, "rise_from_the_clean_face_eV": {"rev-vdW-DF2": 0.18, "r²SCAN+rVV10": 0.24, "optB88-vdW": 0.11, "RPBE": 0.26, "range": "0.15 eV, 76% of their mean size (0.13 eV without RPBE)", "signs": "agree"}, "in_rev-vdW-DF2": {"bonded": "O to 3 Ru", "bonded_on_the_clean_face": "O to 3 Ru", "bonds_to_the_slab_Å": {"O8–Ru(s)": [2.18, 2.19, 2.2]}, "own_bonds_Å": {"C1–H2": 1.1, "C1–H3": 1.1, "C1–H4": 1.1, "C1–C5": 1.52, "C5–H6": 1.11, "C5–H7": 1.11, "C5–O8": 1.43}, "bader_charge_e": -0.53, "bader_charges_e": {"C1": 0.02, "H2": -0.0, "H3": 0.01, "H4": -0.0, "C5": 0.5, "H6": -0.01, "H7": 0.0, "O8": -1.05}, "work_function_eV": {"the_layer_alone": 3.98, "with_it": 3.66}, "wavenumbers_cm-1": "48 74 106 186 215 277 300 484 790 873 1012 1071 1119 1244 1321 1350 1419 1427 1445 2877 2913 2922 2995 3005", "to_the_nearest_spectators_Å": ["H6–H(l) 2.48", "H6–H(l) 2.59"], "structure_Å": "C1 0.00 0.00 3.46; H2 -0.01 0.00 4.56; H3 -0.86 0.59 3.10; H4 0.92 0.49 3.11; C5 -0.07 -1.42 2.93; H6 0.79 -2.02 3.28; H7 -1.00 -1.92 3.27; O8 -0.07 -1.43 1.51; Ru(s) -0.08 -2.94 -0.06; Ru(s) -1.43 -0.65 -0.04; Ru(s) 1.24 -0.64 -0.06; H(l) 2.98 -1.13 2.53; H(l) 1.07 -4.51 2.63"}, "run_times": ["a search for a fragment's layers with the learned potential PET-MAD (124 atoms): 1,649 s on 16 vCPUs (AMD EPYC).", "anneals by molecular dynamics, and relaxations with a learned potential, and not DFT (84 atoms): 85 s on one shared H100.", "relaxations with a learned potential, and not DFT, 2 runs (84 to 92 atoms): 1 to 2 s each on one shared H100.", "rev-vdW-DF2 relaxation of a slab in our DFT code, 9 runs (84 to 92 atoms): 66 to 334 s each on 16 vCPUs (AMD EPYC, Intel Xeon).", "rev-vdW-DF2 single point on a slab in our DFT code, with a search for lower electronic states, 3 runs (84 to 92 atoms): 29 to 286 s each on 16 vCPUs (AMD EPYC).", "a search for a fragment's poses with the learned potential PET-MAD (72 atoms): 322 s on 16 vCPUs (AMD EPYC).", "a search for a fragment's poses among spectators with the learned potential PET-MAD (92 atoms): 297 s on 16 vCPUs (AMD EPYC).", "r²SCAN+rVV10 single point on a slab in our DFT code, with a search for lower electronic states, 2 runs (84 to 92 atoms): 136 to 352 s each on 16 vCPUs (AMD EPYC, Intel Xeon).", "optB88-vdW single point on a slab in our DFT code, with a search for lower electronic states, 2 runs (84 to 92 atoms): 49 to 67 s each on 16 vCPUs (AMD EPYC).", "RPBE single point on a slab in our DFT code, with a search for lower electronic states, 2 runs (84 to 92 atoms): 37 to 75 s each on 16 vCPUs (AMD EPYC, Intel Xeon).", "rev-vdW-DF2 force constants of an adsorbate by finite differences in our DFT code, 2 runs (92 atoms): 546 to 673 s each on 16 vCPUs (AMD EPYC, Intel Xeon)."]}